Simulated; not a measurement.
{"defect": "a vacancy of Si", "place": "1.4 Å into the 4H-SiC from interface 2, the C face, (000-1), of 4H-SiC under Al₂O₃", "stack": "Al₂O₃ on 4H-SiC(0001)", "series": ["the Si vacancy in a stack of Al₂O₃ on 4H-SiC(0001), by its depth at interface 2, the C face, (000-1), of 4H-SiC under Al₂O₃"], "model": "The clean cell has 285 atoms and is 11.1 × 11.1 Å in the plane. It repeats 12 Å of 4H-SiC and 12 Å of amorphous Al₂O₃, with no vacuum. The cell is a periodic stack of 12 Å of 4H-SiC(0001), at its own r²SCAN lattice in the plane, and 12 Å of amorphous Al₂O₃, of about 3.1 g/cm³. The channel's two faces have 13 Si–O, 7 C–Al, 6 C–O, 2 C–H and 2 Si–H bonds. The film has just enough oxygen to close every shell. The learned potentials NEP89 and PET-MAD melted the film and cooled it over about 90 ps, with restraints that kept the faces' chosen bonds, the layers and a small dipole, and kept it from crystallising. It was chosen from several such quenches for a clean gap and a weak field in the channel, in r²SCAN. r²SCAN made and undid 12 defects in it, to let it settle, and relaxed its atoms and its period. A real interface has many local structures, and this is only one model. The disorder of so small a cell leaves a built-in field of about 0.9 V/nm in the film, in HSE06, which shifts its levels with depth.", "method": "Plane-wave PAW DFT in our DFT code, with waves that fade out about a cutoff of 510 eV and end at 561, the one k-point (¼, ¼, ¼) and 0.01 eV of Gaussian smearing. The meta-GGA r²SCAN and the screened hybrid HSE06 each relaxed all the atoms, at a fixed lattice. The learned potential PET-MAD, which knows no charge, relaxed 86 starts near this site and proposed 15 forms. Rough neutral single points, and then the relaxed states' orbitals, suggested which charges could be stable with the Fermi level between about -1.6 and 3.2 eV on HSE06's scale below. No charge past ±4 was tried, nor past ±2 in a cell that differs from the clean one only by an O atom or an added H. r²SCAN relaxed the likeliest forms, and some that were built by rule, with the charge +4, +3, +2, +1, 0, −3 or −4. In each charge that it held, it also relaxed any new form among the lowest two that another learned potential found from those forms and 32 or more distortions. That search had two rounds, whose starts and forms are counted together, repeats included. The second had more and other distortions, and handed up to twice as many forms to r²SCAN. At the last, one or more charges were also relaxed from the next charge's atoms. In the end each charge's Gaussian was moved across the layers from the defect's centre, by its fitted dipole over that charge and by 4 Å at most. The dipole was fitted again there, and that correction is the one used unless it gave a lower energy. The forms were then ranked again. HSE06 relaxed the lowest of them and further starts, with the charge +2, +1 or 0. Each charge's lowest state was then solved again, in every functional, with a free spin and a search for lower electronic states. A charge counts only if it stays at the defect. Its periodic images are removed by this study's own solution of Komsa and Pasquarello's model, with a Gaussian charge and a fitted dipole between layers of calculated permittivity, lined up at the far atoms. As a check, HSE06 relaxed each state again in a cell of twice the area, without that search. A layer's band edges are calculated apart, in the same functional on a k-mesh, and lined up by the potential at its inner atoms. They are the bulk material's, and lack a thin layer's confinement, though a monolayer's are those of the lone sheet. A crystal's have r²SCAN's shift from spin–orbit coupling, which nothing else has, and a glass's lie in the tails of its bands. No energy has vibrations or temperature.", "known_errors": "Against 10 measured levels of dangling bonds at Si and SiC under SiO₂, HSE06 was 0.58 eV off on average (28% of the gap). That failed our check, as it did no better between like cases than predicting no change. On Si its +1/0 levels were on average 0.31 eV too low (28%), and its 0/−1 levels 0.13 eV too high (12%). On SiC those of a C adatom over a second-layer C, which may not be the measured centre, were 2.01 eV too high (62%). On the hollow site, which was tried afterwards, its +1/0 level was 0.43 eV too low (13%), and its 0/−1 level 0.92 eV too high (28%). Against 46 measured levels of main-group defects in bulk crystals, placed in the middle of such stacks' channels, HSE06 gave a value for 43, and was 0.13 eV off on average (7% of the gap). That missed our marks, but beat predicting no change between like cases. Against 24 measured levels of transition metals placed likewise, HSE06 was 0.18 eV off on average (13% of the gap). That passed our check. Against 9 measured levels in insulators, which are less surely assigned, HSE06 gave a value for 7, and was 0.54 eV off on average (8% of the insulator's calculated gap), mostly too low. That missed our marks, but beat predicting no change between like cases. Against 36 measured valence offsets at insulators, HSE06 was 0.73 eV off on average (36% of their size), mostly too low. That missed our marks, but beat predicting no change between like cases. HSE06's isotropic hyperfine couplings were a median of 22% from 9 measured ones. That missed our marks, but beat predicting no change between like cases. This stack's HSE06 barrier for holes from 4H-SiC into amorphous Al₂O₃, at its (0001) face, is 0.25 eV (14%) under one laboratory's measurement. This stack's HSE06 barrier for electrons from 4H-SiC into amorphous Al₂O₃, at its (0001) face, is 0.89 eV (57%) under one laboratory's measurement. A 4×4 k-mesh moved r²SCAN's formation energies of seven defects by up to 0.03 eV (about 1%) in a stack on Si that is 12 Å wide, and a Si vacancy's by 0.18 eV (about 5%) in one of 11 Å. The search for forms had one round unless the method says two, and it can miss a lower one, above all in a glass. After one round, a harder search put some charge over 0.1 eV lower in r²SCAN in 18 of 70 random defects, by 0.55 eV on average (19% of those formation energies) and up to 1.3. After two, a third round did so in 8 of 50 others, by 0.47 eV on average (23% of those formation energies) and up to 1.0. A state with fewer than two unpaired electrons had our DFT code's light search for lower electronic states, and its standard one lowered none of 180 such states. In 139 defects, VASP's r²SCAN levels on the same structures differed by 0.02 eV on average (0.8% of the first layer's HSE06 gap).", "notes": ["In HSE06's charge +2, +1 and 0 a neighbouring C has moved into the vacant site and left its own, which makes another defect.", "In HSE06 these atoms have left their sites in the clean stack, by up to 1.7 Å: in charge +2, +1 and 0, O170 and Al183. The energies and levels of such a charge include that rearrangement.", "In HSE06's charge +2, +1 and 0 the stack has rebonded well beyond the defect, and an atom over 5 Å away has moved by over 1 Å. Its energy and levels include that rearrangement.", "In HSE06 the conduction band of amorphous Al₂O₃ reaches into the gap of 4H-SiC, to 2.96 eV, so a level or a Fermi level over that lies in that band."], "conventions": "Edges, levels and orbitals count from each functional's own valence edge of 4H-SiC, where that layer comes nearest to the defect. A formation energy has the Fermi level there, and exchanges atoms with Si. A solid element has its r²SCAN structure, a dense k-mesh, and no spin unless it's Cr, Mn, Fe, Co or Ni. Atoms keep their numbers in the clean stack. The near atoms' places count from the defect's centre, with z across the layers. Each is at its periodic image nearest that, so a bond may cross the cell's edge. An IAO charge is an atom's charge in our DFT code's intrinsic atomic orbitals. A distortion includes any shift of whole layers against each other, which so small a cell can exaggerate.", "the_site_in_the_clean_stack_in_HSE06": {"atoms": [{"atom": "Si23", "bonds_angstrom": ["C 1.887", "C 1.906", "C 1.927", "C 1.937"], "bond_angles_degrees": [104.0, 106.5, 109.0, 111.0, 112.7, 113.0], "iao_charge": 1.03}], "distances_between_its_neighbours_angstrom": [3.05, 3.06, 3.13, 3.13, 3.17, 3.2]}, "band_edges_eV": {"HSE06": {"4H-SiC": {"valence": 0.0, "conduction": 3.13}, "amorphous Al₂O₃": {"valence": -2.48, "conduction": 2.96}}, "HISS": {"4H-SiC": {"valence": 0.0, "conduction": 3.67}, "amorphous Al₂O₃": {"valence": -2.8, "conduction": 3.7}}, "TASK": {"4H-SiC": {"valence": 0.0, "conduction": 2.96}, "amorphous Al₂O₃": {"valence": -2.29, "conduction": 3.83}}, "r²SCAN": {"4H-SiC": {"valence": 0.0, "conduction": 2.6}, "amorphous Al₂O₃": {"valence": -2.04, "conduction": 2.33}}, "G₀W₀ from HSE06, in the bulk crystal, on HSE06's scale, with no like correction to the defect's levels": {"known_error": "G₀W₀'s edges aren't shown to be better than the hybrids'. It has no vertex terms or vibrations, its gap of Si is 1.41 eV, or 26% over the 1.12 measured at room temperature, and a start from r²SCAN made seven crystals' gaps 6 to 15% narrower.", "4H-SiC": {"valence": -0.68, "conduction": 3.01}}}, "lowest held charges as the Fermi level rises through the gap of 4H-SiC": {"HSE06": ["+2", "+1", "0"], "HISS": ["+2", "+1", "0"], "TASK": ["+2", "+1", "0"], "r²SCAN": ["+2", "+1", "0"]}, "charge_transition_levels": [{"charges": "+2/+1", "eV": {"HSE06": 1.74, "HISS": 1.94, "TASK": 1.47, "r²SCAN": 1.33}, "against 4H-SiC": {"in the gap": ["HSE06", "HISS", "TASK", "r²SCAN"]}, "in_HSE06": {"both_charges_can_be_the_lowest": true, "mass_weighted_distortion_angstrom_root_u": 1.1, "from the edges of 4H-SiC, eV": {"over_valence": 1.74, "under_conduction": 1.39}, "from the edges of amorphous Al₂O₃, eV": {"over_valence": 4.22, "under_conduction": 1.22}, "at the fixed atoms of charge +2": {"vertical_level_eV": 2.14, "relaxation_energy_eV": 0.4}, "at the fixed atoms of charge +1": {"vertical_level_eV": 1.14}, "eV in a cell of twice the area": 1.66}}, {"charges": "+1/0", "eV": {"HSE06": 2.71, "HISS": 3.17, "TASK": 2.37, "r²SCAN": 2.34}, "against 4H-SiC": {"in the gap": ["HSE06", "HISS", "TASK", "r²SCAN"]}, "in_HSE06": {"both_charges_can_be_the_lowest": true, "mass_weighted_distortion_angstrom_root_u": 1.3, "from the edges of 4H-SiC, eV": {"over_valence": 2.71, "under_conduction": 0.42}, "from the edges of amorphous Al₂O₃, eV": {"over_valence": 5.19, "under_conduction": 0.25}, "at the fixed atoms of charge +1": {"vertical_level_eV": 3.18, "relaxation_energy_eV": 0.47}, "at the fixed atoms of charge 0": {"vertical_level_eV": 2.16, "relaxation_energy_eV": 0.55}, "eV in a cell of twice the area": 2.7}}], "U = E(q+1) + E(q−1) − 2E(q), in eV, by q": {"+1": {"HSE06": 0.97, "HISS": 1.23, "TASK": 0.9, "r²SCAN": 1.01}}, "charge_states": [{"charge": "+2", "formation_energy_eV": {"HSE06": -1.66, "HISS": -1.87, "r²SCAN": -0.82}, "in_HSE06": {"net_spin_moment_mu_B": 0, "atoms": [{"atom": "C11", "bonds_angstrom": {"C7": 1.508, "Si26": 1.934, "Si27": 1.974, "Al246": 1.989}, "bond_angles_degrees": [101.5, 102.9, 103.4, 105.4, 118.8, 122.2], "iao_charge": -0.77, "iao_charge_in_the_clean_stack": -1.1}, {"atom": "C6", "bonds_angstrom": {"C7": 1.513, "Si18": 1.933, "Si22": 1.959, "Al214": 2.15}, "bond_angles_degrees": [92.5, 97.0, 99.6, 107.5, 117.0, 139.3], "iao_charge": -0.75, "iao_charge_in_the_clean_stack": -1.09}, {"atom": "C7", "bonds_angstrom": {"C11": 1.508, "C6": 1.513, "C38": 1.537}, "bond_angles_degrees": [118.1, 119.6, 120.5], "iao_charge": 0.22, "iao_charge_in_the_clean_stack": -0.56}, {"atom": "C38", "bonds_angstrom": {"C7": 1.537, "Si54": 1.973, "Si50": 1.975, "Si53": 1.98}, "bond_angles_degrees": [100.7, 101.0, 103.8, 103.9, 121.8, 122.8], "iao_charge": -0.71, "iao_charge_in_the_clean_stack": -1.04}, {"atom": "Si19", "bonds_angstrom": {"O170": 1.676, "C4": 1.831, "C3": 1.885, "C34": 1.892}, "bond_angles_degrees": [102.2, 106.8, 107.4, 109.7, 114.1, 116.9], "iao_charge": 1.26, "iao_charge_in_the_clean_stack": 1.04}, {"atom": "Si24", "bonds_angstrom": {"O170": 1.673, "C12": 1.858, "C39": 1.882, "C8": 1.926}, "bond_angles_degrees": [106.0, 106.4, 109.2, 109.4, 111.3, 114.4], "iao_charge": 1.23, "iao_charge_in_the_clean_stack": 1.03}, {"atom": "O170", "bonds_angstrom": {"Si24": 1.673, "Si19": 1.676}, "bond_angles_degrees": [125.7], "iao_charge": -0.88, "iao_charge_in_the_clean_stack": -0.65}, {"atom": "Al207", "bonds_angstrom": {"O178": 1.735, "O282": 1.778, "O212": 1.814, "O237": 1.862}, "bond_angles_degrees": [83.6, 100.7, 102.5, 105.5, 105.7, 148.2], "iao_charge": 1.33, "iao_charge_in_the_clean_stack": 1.28}], "distances_across_the_defect_angstrom": {"C11–C7": 1.51, "C6–C7": 1.51, "C7–C38": 1.54, "C11–C38": 2.61, "C11–C6": 2.62, "C6–C38": 2.64}, "new_bonds_angstrom": {"C6–C7": 1.51, "C7–C11": 1.51, "C7–C38": 1.54, "Si19–O170": 1.68, "Si24–O170": 1.67, "Al176–O282": 2.15, "O178–Al251": 1.85, "Al183–O240": 1.77, "Al183–O256": 1.83, "Al207–O212": 1.81}, "broken_bonds_angstrom": {"C7–Si19": 3.61, "C7–Si24": 3.61, "C7–O170": 2.79, "O170–Al207": 3.65, "O171–Al207": 2.31, "O178–Al183": 3.38, "Al183–O212": 3.37, "Al183–O282": 2.92, "Al193–O256": 2.51, "O240–Al255": 2.68}, "largest_move_of_a_host_atom_angstrom": {"within 5 Å": 2.46, "beyond": 1.69}, "localised_orbitals": [{"eV": 2.0, "spin": "both", "filling": 0.0, "share_on_the_near_atoms": 0.77, "largest_shares": {"C7": 0.32, "C6": 0.07, "C11": 0.06, "C38": 0.05}}], "included_correction_for_periodic_images_eV": 0.33, "near_atoms_angstrom": {"C7": [0.37, -0.3, 0.27], "C6": [-0.29, -1.49, -0.38], "C11": [1.55, 0.37, -0.38], "C38": [0.08, 0.02, 1.74], "O170": [-1.55, 1.61, -0.41], "Si18": [-2.04, -2.0, 0.28], "Al246": [1.73, 0.3, -2.36], "Si27": [2.1, 2.22, 0.06], "Si22": [0.97, -2.89, 0.16], "Si50": [-1.65, -0.39, 2.61], "Si26": [3.03, -0.75, 0.18], "Si54": [0.48, 1.79, 2.52], "Si19": [-3.01, 0.97, 0.1], "Si53": [1.35, -1.19, 2.64], "Si24": [-0.91, 3.08, 0.07], "Al214": [-0.71, -2.26, -2.35], "O206": [0.54, 1.42, -3.0], "C3": [-3.39, -0.8, -0.41], "C12": [0.79, 3.44, -0.6], "C34": [-2.95, 0.84, 1.99], "C39": [-0.84, 3.04, 1.95], "O282": [-2.19, 1.4, -3.62], "C4": [-4.32, 2.09, -0.53], "C8": [-2.13, 4.43, -0.56], "O237": [-0.5, 3.75, -3.73], "Al207": [-2.27, 3.17, -3.63], "O178": [-3.89, 3.48, -3.1], "O212": [-2.27, 3.5, -5.42]}}, "change of HSE06's formation energy in a cell of twice the area, eV": 0.13, "higher_forms_without_the_electronic_search": {"r²SCAN": [{"eV_higher": 3.38, "net_spin_moment_mu_B": 0, "new_bonds_angstrom": {"C6–Al246": 1.99, "C7–C11": 1.32, "C7–C38": 1.33, "Si19–O170": 1.78, "Si24–O170": 1.74, "Al176–O282": 2.05}, "broken_bonds_angstrom": {"C7–Si19": 3.89, "C7–Si24": 3.34, "C7–O170": 3.15, "O190–Al246": 3.25}}]}}, {"charge": "+1", "formation_energy_eV": {"HSE06": 0.08, "HISS": 0.07, "r²SCAN": 0.51}, "in_HSE06": {"net_spin_moment_mu_B": 1, "atoms": [{"atom": "C11", "bonds_angstrom": {"C7": 1.552, "Si26": 1.881, "Si27": 1.931, "Al246": 1.961}, "bond_angles_degrees": [101.4, 103.3, 103.3, 107.5, 117.8, 121.6], "iao_charge": -0.8, "iao_charge_in_the_clean_stack": -1.1}, {"atom": "C6", "bonds_angstrom": {"C7": 1.569, "Si22": 1.897, "Si18": 1.905, "Al214": 2.084}, "bond_angles_degrees": [92.3, 98.1, 100.3, 108.9, 115.5, 139.2], "iao_charge": -0.79, "iao_charge_in_the_clean_stack": -1.09}, {"atom": "C7", "bonds_angstrom": {"C11": 1.552, "C6": 1.569, "C38": 1.584}, "bond_angles_degrees": [117.9, 119.4, 120.8], "iao_charge": 0.0, "iao_charge_in_the_clean_stack": -0.56}, {"atom": "C38", "bonds_angstrom": {"C7": 1.584, "Si53": 1.917, "Si54": 1.942, "Si50": 1.943}, "bond_angles_degrees": [100.1, 101.4, 105.6, 105.8, 120.4, 121.8], "iao_charge": -0.74, "iao_charge_in_the_clean_stack": -1.04}, {"atom": "Si19", "bonds_angstrom": {"O170": 1.672, "C4": 1.831, "C3": 1.883, "C34": 1.889}, "bond_angles_degrees": [102.2, 105.8, 108.3, 109.9, 113.6, 117.4], "iao_charge": 1.26, "iao_charge_in_the_clean_stack": 1.04}, {"atom": "Si24", "bonds_angstrom": {"O170": 1.667, "C12": 1.856, "C39": 1.883, "C8": 1.928}, "bond_angles_degrees": [104.9, 106.9, 109.3, 109.4, 111.1, 115.1], "iao_charge": 1.23, "iao_charge_in_the_clean_stack": 1.03}, {"atom": "O170", "bonds_angstrom": {"Si24": 1.667, "Si19": 1.672}, "bond_angles_degrees": [126.4], "iao_charge": -0.88, "iao_charge_in_the_clean_stack": -0.65}, {"atom": "Al207", "bonds_angstrom": {"O178": 1.739, "O282": 1.782, "O212": 1.834, "O237": 1.873, "O171": 2.226}, "iao_charge": 1.32, "iao_charge_in_the_clean_stack": 1.28}], "distances_across_the_defect_angstrom": {"C11–C7": 1.55, "C6–C7": 1.57, "C7–C38": 1.58, "C11–C38": 2.69, "C11–C6": 2.71, "C6–C38": 2.72}, "new_bonds_angstrom": {"C6–C7": 1.57, "C7–C11": 1.55, "C7–C38": 1.58, "Si19–O170": 1.67, "Si24–O170": 1.67, "Al176–O282": 2.17, "O178–Al251": 1.85, "Al183–O240": 1.77, "Al183–O256": 1.82, "Al207–O212": 1.83}, "broken_bonds_angstrom": {"C7–Si19": 3.63, "C7–Si24": 3.64, "C7–O170": 2.84, "O170–Al207": 3.61, "O178–Al183": 3.33, "Al183–O212": 3.37, "Al183–O282": 2.91, "Al193–O256": 2.53, "O240–Al255": 2.69}, "largest_move_of_a_host_atom_angstrom": {"within 5 Å": 2.48, "beyond": 1.67}, "hirshfeld_spins": {"C7": 0.46}, "hyperfine_couplings_MHz": [{"atom": "C7", "isotope": "C-13", "isotropic": 108.7, "principal_values": [46.2, 46.2, 233.7]}, {"atom": "Si26", "isotope": "Si-29", "isotropic": -66.7, "principal_values": [-75.5, -62.9, -61.8]}, {"atom": "Si22", "isotope": "Si-29", "isotropic": -56.5, "principal_values": [-64.1, -53.3, -52.0]}, {"atom": "Si53", "isotope": "Si-29", "isotropic": -51.7, "principal_values": [-59.1, -48.5, -47.4]}], "localised_orbitals": [{"eV": 1.32, "spin": "up", "filling": 1.0, "share_on_the_near_atoms": 0.79, "largest_shares": {"C7": 0.35, "C6": 0.07, "C11": 0.07, "C38": 0.06}}, {"eV": 3.08, "spin": "down", "filling": 0.0, "share_on_the_near_atoms": 0.62, "largest_shares": {"C7": 0.23, "C11": 0.04, "C6": 0.04, "Si27": 0.04}}], "included_correction_for_periodic_images_eV": 0.09, "near_atoms_angstrom": {"C7": [0.39, -0.31, 0.27], "C6": [-0.3, -1.55, -0.41], "C11": [1.61, 0.38, -0.39], "C38": [0.09, 0.01, 1.79], "O170": [-1.56, 1.63, -0.42], "Si18": [-2.03, -2.0, 0.26], "Al246": [1.74, 0.32, -2.35], "Si22": [0.94, -2.88, 0.15], "Si27": [2.09, 2.2, 0.03], "Si50": [-1.63, -0.38, 2.6], "Si26": [3.02, -0.73, 0.17], "Si54": [0.47, 1.77, 2.52], "Si19": [-3.01, 0.96, 0.11], "Si53": [1.34, -1.18, 2.63], "Si24": [-0.91, 3.08, 0.07], "Al214": [-0.76, -2.25, -2.31], "O206": [0.54, 1.43, -3.02], "C3": [-3.38, -0.81, -0.4], "C12": [0.79, 3.44, -0.59], "C34": [-2.95, 0.83, 1.99], "C39": [-0.84, 3.04, 1.95], "O282": [-2.18, 1.42, -3.62], "C4": [-4.32, 2.08, -0.51], "C8": [-2.14, 4.42, -0.56], "Al207": [-2.26, 3.2, -3.6], "O237": [-0.48, 3.77, -3.73], "O171": [-2.03, 4.75, -2.02], "O178": [-3.91, 3.46, -3.11], "O212": [-2.27, 3.53, -5.4]}}, "change of HSE06's formation energy in a cell of twice the area, eV": 0.05, "higher_forms_without_the_electronic_search": {"HSE06": [{"eV_higher": 1.12, "net_spin_moment_mu_B": 1, "new_bonds_angstrom": {"C6–C7": 1.58, "C7–C11": 1.55, "C7–C38": 1.59, "Si19–O170": 1.81, "Si24–O170": 1.74, "Al176–O282": 2.13, "O178–Al251": 2.26}, "broken_bonds_angstrom": {"C7–Si19": 3.68, "C7–Si24": 3.68, "C7–O170": 3.17}}], "r²SCAN": [{"eV_higher": 1.08, "net_spin_moment_mu_B": 1, "new_bonds_angstrom": {"C6–C7": 1.59, "C7–C11": 1.55, "C7–C38": 1.6, "Si19–O170": 1.81, "Si24–O170": 1.75, "Al176–O282": 2.14, "O178–Al251": 2.23}, "broken_bonds_angstrom": {"C7–Si19": 3.66, "C7–Si24": 3.65, "C7–O170": 3.14}}, {"eV_higher": 2.89, "net_spin_moment_mu_B": 1, "new_bonds_angstrom": {"C6–Al246": 2.0, "C7–C11": 1.37, "C7–C38": 1.39, "Si19–O170": 1.79, "Si24–O170": 1.75, "Al176–O282": 2.04}, "broken_bonds_angstrom": {"C7–Si19": 3.96, "C7–Si24": 3.52, "C7–O170": 3.3, "O190–Al246": 3.24}}]}}, {"charge": "0", "formation_energy_eV": {"HSE06": 2.79, "HISS": 3.23, "r²SCAN": 2.86}, "in_HSE06": {"net_spin_moment_mu_B": 0, "atoms": [{"atom": "C11", "bonds_angstrom": {"C7": 1.58, "Si26": 1.849, "Si27": 1.897, "Al246": 1.934}, "bond_angles_degrees": [90.7, 103.7, 104.7, 109.3, 120.0, 125.3], "iao_charge": -0.82, "iao_charge_in_the_clean_stack": -1.1}, {"atom": "C6", "bonds_angstrom": {"C7": 1.606, "Si22": 1.866, "Si18": 1.878, "Al214": 2.033}, "bond_angles_degrees": [86.3, 92.6, 103.3, 109.9, 117.9, 143.0], "iao_charge": -0.82, "iao_charge_in_the_clean_stack": -1.09}, {"atom": "C7", "bonds_angstrom": {"C11": 1.58, "C6": 1.606, "C38": 1.616}, "bond_angles_degrees": [117.9, 119.4, 121.3], "iao_charge": -0.24, "iao_charge_in_the_clean_stack": -0.56}, {"atom": "C38", "bonds_angstrom": {"C7": 1.616, "Si53": 1.877, "Si54": 1.917, "Si50": 1.918}, "bond_angles_degrees": [90.6, 101.9, 107.2, 107.5, 122.8, 124.2], "iao_charge": -0.76, "iao_charge_in_the_clean_stack": -1.04}, {"atom": "Si19", "bonds_angstrom": {"O170": 1.672, "C4": 1.832, "C3": 1.88, "C34": 1.886}, "bond_angles_degrees": [102.2, 105.8, 108.5, 109.7, 113.1, 117.8], "iao_charge": 1.26, "iao_charge_in_the_clean_stack": 1.04}, {"atom": "Si24", "bonds_angstrom": {"O170": 1.668, "C12": 1.853, "C39": 1.883, "C8": 1.931}, "bond_angles_degrees": [105.0, 106.7, 109.2, 109.4, 110.9, 115.6], "iao_charge": 1.23, "iao_charge_in_the_clean_stack": 1.03}, {"atom": "O170", "bonds_angstrom": {"Si24": 1.668, "Si19": 1.672}, "bond_angles_degrees": [126.5], "iao_charge": -0.88, "iao_charge_in_the_clean_stack": -0.65}, {"atom": "Al207", "bonds_angstrom": {"O178": 1.742, "O282": 1.783, "O212": 1.85, "O237": 1.88, "O171": 2.172}, "iao_charge": 1.32, "iao_charge_in_the_clean_stack": 1.28}], "distances_across_the_defect_angstrom": {"C11–C7": 1.58, "C6–C7": 1.61, "C7–C38": 1.62, "C11–C38": 2.74, "C11–C6": 2.78, "C6–C38": 2.78}, "new_bonds_angstrom": {"C6–C7": 1.61, "C7–C11": 1.58, "C7–C38": 1.62, "Si19–O170": 1.67, "Si24–O170": 1.67, "Al176–O282": 2.19, "O178–Al251": 1.85, "Al183–O240": 1.77, "Al183–O256": 1.81, "Al207–O212": 1.85}, "broken_bonds_angstrom": {"C7–Si19": 3.82, "C7–Si24": 3.83, "C7–O170": 3.05, "O170–Al207": 3.61, "O178–Al183": 3.29, "Al183–O212": 3.37, "Al183–O282": 2.9, "Al193–O256": 2.56, "O227–Al249": 2.48, "O240–Al255": 2.69}, "largest_move_of_a_host_atom_angstrom": {"within 5 Å": 2.7, "beyond": 1.66}, "localised_orbitals": [{"eV": 2.26, "spin": "both", "filling": 1.0, "share_on_the_near_atoms": 0.73, "largest_shares": {"C7": 0.32, "C6": 0.06, "C11": 0.06, "C38": 0.05}}], "included_correction_for_periodic_images_eV": -0.09, "near_atoms_angstrom": {"C7": [0.54, -0.46, 0.34], "C6": [-0.33, -1.57, -0.44], "C11": [1.63, 0.4, -0.41], "C38": [0.09, 0.0, 1.82], "O170": [-1.56, 1.62, -0.41], "Si18": [-2.02, -2.0, 0.25], "Al246": [1.75, 0.34, -2.34], "Si22": [0.93, -2.81, 0.16], "Si27": [2.09, 2.19, 0.02], "Si26": [2.97, -0.73, 0.18], "Si50": [-1.62, -0.38, 2.6], "Si54": [0.46, 1.75, 2.51], "Si53": [1.33, -1.18, 2.59], "Si19": [-3.0, 0.96, 0.11], "Si24": [-0.9, 3.08, 0.07], "Al214": [-0.81, -2.25, -2.29], "O206": [0.55, 1.44, -3.04], "C3": [-3.39, -0.81, -0.39], "C12": [0.79, 3.45, -0.59], "C34": [-2.95, 0.83, 2.0], "C39": [-0.84, 3.04, 1.95], "O282": [-2.17, 1.44, -3.62], "C4": [-4.32, 2.08, -0.5], "C8": [-2.14, 4.42, -0.55], "Al207": [-2.26, 3.22, -3.57], "O237": [-0.47, 3.78, -3.72], "O171": [-2.05, 4.73, -2.03], "O178": [-3.93, 3.45, -3.13], "O212": [-2.26, 3.55, -5.39]}}, "change of HSE06's formation energy in a cell of twice the area, eV": 0.04, "higher_forms_without_the_electronic_search": {"HSE06": [{"eV_higher": 1.0, "net_spin_moment_mu_B": 0, "new_bonds_angstrom": {"C6–C7": 1.61, "C7–C11": 1.57, "C7–C38": 1.61, "Si19–O170": 1.83, "Si24–O170": 1.75, "Al176–O282": 2.12}, "broken_bonds_angstrom": {"C7–Si19": 3.85, "C7–Si24": 3.85, "C7–O170": 3.38}}, {"eV_higher": 1.31, "net_spin_moment_mu_B": 0, "new_bonds_angstrom": {"C6–C7": 1.53, "C7–C11": 1.52, "C7–C38": 1.56, "Si24–O170": 1.72, "O170–Al244": 1.93, "Al176–O282": 2.23, "O178–Al251": 2.14}, "broken_bonds_angstrom": {"C7–Si19": 3.51, "C7–Si24": 3.52, "C7–O170": 3.59}}], "r²SCAN": [{"eV_higher": 0.96, "net_spin_moment_mu_B": 0, "new_bonds_angstrom": {"C6–C7": 1.61, "C7–C11": 1.57, "C7–C38": 1.61, "Si19–O170": 1.83, "Si24–O170": 1.76, "Al176–O282": 2.12, "O178–Al251": 2.27}, "broken_bonds_angstrom": {"C7–Si19": 3.8, "C7–Si24": 3.8, "C7–O170": 3.33}}, {"eV_higher": 1.11, "net_spin_moment_mu_B": 0, "new_bonds_angstrom": {"C6–C7": 1.55, "C7–C11": 1.53, "C7–C38": 1.57, "Si24–O170": 1.72, "O170–Al244": 1.95, "Al176–O282": 2.24, "O178–Al251": 2.12}, "broken_bonds_angstrom": {"C7–Si19": 3.49, "C7–Si24": 3.5, "C7–O170": 3.56}}, {"eV_higher": 1.57, "net_spin_moment_mu_B": 0, "new_bonds_angstrom": {"C6–Al246": 2.0, "C7–C11": 1.46, "C7–Si26": 1.89, "C7–Si27": 1.88, "C7–Al246": 1.98, "C11–C38": 1.44, "Si19–O170": 1.79, "Si24–O170": 1.79, "Al176–O282": 2.04}, "broken_bonds_angstrom": {"C7–Si19": 4.71, "C7–Si24": 3.4, "C7–O170": 3.64, "C11–Si26": 2.98, "C11–Si27": 2.42, "C11–Al246": 2.62, "O190–Al246": 3.28}}, {"eV_higher": 1.92, "net_spin_moment_mu_B": 0, "new_bonds_angstrom": {"C6–Al246": 2.0, "C7–C11": 1.44, "C7–C38": 1.45, "C7–Si53": 2.12, "Si19–O170": 1.8, "Si24–O170": 1.76, "Al176–O282": 2.04}, "broken_bonds_angstrom": {"C7–Si19": 4.16, "C7–Si24": 3.83, "C7–O170": 3.58, "O190–Al246": 3.25}}, {"eV_higher": 4.92, "net_spin_moment_mu_B": 0}]}}], "to_add_to_HSE06's_formation_energies_eV": {"with Si from 4H-SiC that is in equilibrium with the element C": -0.55}, "charges_tried_and_not_held": {"r²SCAN": {"+4": "a hole lay in the stack's own filled states, wholly or in part", "+3": "a hole lay in the stack's own filled states, wholly or in part"}}, "agreement_of_the_functionals": {"formation_energies_of_one_sign": "3 of 3"}, "run_times": ["r²SCAN relaxation in our DFT code, 20 runs (284 to 285 atoms): 49 to 408 s each on 16 vCPUs (AMD EPYC, AMD EPYC 9755, Intel Xeon, Intel Xeon 6975P-C).", "search of the defect's forms with the learned potential PET-MAD, 2 runs (284 atoms): 819 to 1,151 s each on 16 vCPUs (AMD EPYC).", "r²SCAN single point with a search for lower states in our DFT code, 4 runs (284 to 285 atoms): 80 to 185 s each on 16 vCPUs (AMD EPYC, AMD EPYC 9755, Intel Xeon).", "r²SCAN rough single points on the proposed forms in our DFT code, 4 runs (284 atoms): 86 to 156 s each on 16 vCPUs (AMD EPYC, Intel Xeon).", "relaxations with a learned potential, and not DFT, 6 runs (284 atoms): 7 to 18 s each on one shared H100.", "HSE06 relaxation in our DFT code, 5 runs (284 to 285 atoms): 221 to 920 s each on 16 vCPUs (AMD EPYC, AMD EPYC 9755, Intel Xeon 6975P-C, Intel Xeon Platinum 8124M).", "HSE06 single point with a search for lower states in our DFT code (285 atoms): 33 s on one H200.", "HSE06 single point with a search for lower states in our DFT code, 4 runs (284 atoms): 398 to 936 s each on 32 vCPUs (AMD EPYC, AMD EPYC 9755).", "r²SCAN relaxation in our DFT code, 3 runs (284 to 285 atoms): 12 to 18 s each on one H100.", "r²SCAN single point with a search for lower states in our DFT code, 2 runs (284 atoms): 15 to 17 s each on one H100.", "HSE06 relaxation in our DFT code, 5 runs (284 to 570 atoms): 15 to 63 s each on one H100.", "HSE06 single point with a search for lower states in our DFT code, 5 runs (284 atoms): 30 to 37 s each on one H100.", "HISS single point with a search for lower states in our DFT code (284 atoms): 404 s on 32 vCPUs (AMD EPYC).", "HISS single point with a search for lower states in our DFT code (285 atoms): 75 s on one H200.", "HISS single point with a search for lower states in our DFT code, 2 runs (284 atoms): 45 to 59 s each on one H100.", "TASK single point with a search for lower states in our DFT code, 2 runs (284 to 285 atoms): 85 to 106 s each on 16 vCPUs (AMD EPYC).", "TASK single point with a search for lower states in our DFT code, 2 runs (284 atoms): 11 to 13 s each on one H100.", "HSE06 relaxation in our DFT code (569 atoms): 934 s on 32 vCPUs (AMD EPYC 9755)."]}